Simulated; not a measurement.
{"film": "amorphous In–Ga oxide (In:Ga = 3:1)", "defect": "none", "method": "Plane-wave PAW DFT in VASP 6.6.1, with the potentials In_d, Ga_d_GW, Zn, O and H, at 450 eV, in a periodic amorphous cell of about 72 metal atoms, made self-consistent at the one k-point (¼, ¼, ¼). Each run begins with a rough one in PBEsol, which in a charged cell gives a BRMIX warning, as it starts from neutral atoms. Every run is a single point at a structure that r²SCAN relaxed in our DFT code, in a cell that a learned potential had quenched. r²SCAN and LAK are meta-GGAs, and HSE06 is a screened hybrid. A shift is a core electron's binding energy, as XPS sees it, less its element's mean in the perfect cell. An initial-state shift has no hole, and is that of the depth of r²SCAN's 1s level, for the metals too. A shift with the hole comes from the cost in total energy of taking an electron from one atom's O 1s, In 3d, Ga 2p or Zn 2p shell and out of the cell, while the valence electrons relax, without spin, and the atoms and the other core electrons are held. That cost less the 1s level's depth is set against its mean over eight O, or two atoms of that metal, drawn at random from the perfect cell, and the difference is added to the initial-state shift. So a cell's drawn atoms of one element have the same mean shift in every method, and the methods' agreement on the metals is partly by construction. The crystals were relaxed in r²SCAN in VASP, and then run likewise. In, Ga and Zn count as bonded to O within 2.65, 2.35 and 2.5 Å, and to H within 2.45, 2.2 and 2.25, and H to O within 1.3.", "film's_making": "The film is modelled by 8 cubic, periodic and stoichiometric cells of 180 atoms, with no surface and no hydrogen of their own. A learned potential cooled each from a melt, at 10 K/ps from 1,900 to 700 K, at no pressure. r²SCAN relaxed the cells to zero pressure, though a cube keeps a shear stress of about 1 GPa, and aged them: it put a vacancy (neutral, and +2) or a proton at each O, or a hydride beside each metal atom, relaxed, undid that and relaxed again, and kept any form that was over 0.04 eV lower with no O–O or metal–metal bond. A wider search can still find lower ones. A sputtered or ALD film isn't made so, and its structure may differ.", "known_errors": "An initial-state shift can have the wrong sign beside a defect: in our first 450 or so defects, r²SCAN's hole added 0.4 to 1.0 eV at a hydroxyl, and took 0.3 to 1.0 eV from a metal with trapped electrons, 0.2 ± 0.1 from a hydride's metal and 0.1 ± 0.2 from an O beside a vacancy. Beside a charged defect that was alone, with no free carriers, the shifts would be roughly 0.2 eV higher for each positive charge and lower for each negative one, which can be 100% of them, and that isn't added. The few drawn atoms leave the zero of the shifts with a hole unsure by about 0.04 eV, or 8% of a shift of 0.5 eV. In five defects' cells, a cutoff of 600 eV or four k-points moved r²SCAN's shifts by at most 0.01 eV, or 2% of their mean size. Between gases, such shifts were within about 5% of those of PySCF with all electrons, though each metal had only two or three gases. No larger cell was tried, and no second code has repeated a film.", "lab_check": "Against hydroxyls' measured O 1s shifts in eight crystalline hydroxides and oxyhydroxides, r²SCAN's were 14% (0.16 eV) off on average, mostly too small, which passes our bar of 25%. LAK's and HSE06's were 12% off. In amorphous InGaZnO₄, ZnGa₂O₄ and ZnAl₂O₄, seven separations of O 1s from a metal's line, less the same in that metal's own oxide, were 92% (0.23 eV) off in r²SCAN, which misses that bar, though the sources themselves scatter by 0.1 to 0.3 eV. The shifts of metal–metal bonds in GaSe and InSe had the right sign and were 33% too small, but are too few for a test. No shift at a vacancy or a hydride was checked.", "summary_of": "XPS shifts", "density_g/cm³": 6.51, "cells": 8, "the Ga 2p shift of an atom drawn at random, with the hole, in eV": {"values": 16, "mean": {"r²SCAN": -0.06, "LAK": -0.06, "HSE06": -0.06}, "standard_deviation": {"r²SCAN": 0.23, "LAK": 0.23, "HSE06": 0.23}, "least": {"r²SCAN": -0.36, "LAK": -0.39, "HSE06": -0.38}, "most": {"r²SCAN": 0.3, "LAK": 0.29, "HSE06": 0.31}, "mean_by_the_atom's_neighbours,_or_for_a_hydroxyl's_H_by_its_O's": {"4 O (9 values)": {"r²SCAN": -0.05, "LAK": -0.05, "HSE06": -0.05}, "5 O (6 values)": {"r²SCAN": -0.07, "LAK": -0.06, "HSE06": -0.07}}}, "the In 3d shift of an atom drawn at random, with the hole, in eV": {"values": 16, "mean": {"r²SCAN": 0.02, "LAK": 0.02, "HSE06": 0.02}, "standard_deviation": {"r²SCAN": 0.22, "LAK": 0.23, "HSE06": 0.23}, "least": {"r²SCAN": -0.32, "LAK": -0.33, "HSE06": -0.33}, "most": {"r²SCAN": 0.35, "LAK": 0.36, "HSE06": 0.37}, "mean_by_the_atom's_neighbours,_or_for_a_hydroxyl's_H_by_its_O's": {"5 O (10 values)": {"r²SCAN": 0.08, "LAK": 0.08, "HSE06": 0.09}, "6 O (6 values)": {"r²SCAN": -0.09, "LAK": -0.08, "HSE06": -0.1}}}, "the O 1s shift of an atom drawn at random, with the hole, in eV": {"values": 64, "mean": {"r²SCAN": 0.11, "LAK": 0.11, "HSE06": 0.11}, "standard_deviation": {"r²SCAN": 0.37, "LAK": 0.38, "HSE06": 0.38}, "least": {"r²SCAN": -0.73, "LAK": -0.74, "HSE06": -0.75}, "most": {"r²SCAN": 1.0, "LAK": 1.02, "HSE06": 1.01}, "mean_by_the_atom's_neighbours,_or_for_a_hydroxyl's_H_by_its_O's": {"In2Ga (12 values)": {"r²SCAN": 0.16, "LAK": 0.16, "HSE06": 0.16}, "In2Ga2 (6 values)": {"r²SCAN": 0.33, "LAK": 0.34, "HSE06": 0.33}, "In3 (11 values)": {"r²SCAN": -0.29, "LAK": -0.29, "HSE06": -0.3}, "In3Ga (16 values)": {"r²SCAN": 0.32, "LAK": 0.32, "HSE06": 0.33}, "In4 (11 values)": {"r²SCAN": 0.07, "LAK": 0.07, "HSE06": 0.08}, "InGa2 (8 values)": {"r²SCAN": 0.04, "LAK": 0.04, "HSE06": 0.03}}}, "the binding energy of O 1s less Ga 2p's, less the same in crystalline β-Ga₂O₃, in eV": {"values": 8, "mean": {"r²SCAN": -0.43, "LAK": -0.4, "HSE06": -0.41}, "standard_deviation": {"r²SCAN": 0.06, "LAK": 0.06, "HSE06": 0.06}, "least": {"r²SCAN": -0.51, "LAK": -0.47, "HSE06": -0.5}, "most": {"r²SCAN": -0.34, "LAK": -0.3, "HSE06": -0.33}}, "the binding energy of O 1s less In 3d's, less the same in crystalline In₂O₃, in eV": {"values": 8, "mean": {"r²SCAN": -0.03, "LAK": -0.02, "HSE06": -0.04}, "standard_deviation": {"r²SCAN": 0.03, "LAK": 0.03, "HSE06": 0.03}, "least": {"r²SCAN": -0.09, "LAK": -0.09, "HSE06": -0.09}, "most": {"r²SCAN": 0.0, "LAK": 0.01, "HSE06": -0.01}}}